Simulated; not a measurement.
{"formula": "RbVO2(HPO4)", "space_group": "Pbca", "property": "orbital make-up of the electronic states", "method": {"name": "r²SCAN, with Löwdin's projections of the states", "program": "our DFT code", "known_error": "In our tests on 61 crystals, our DFT code and VASP agreed within 0.05 eV on a centre and 1 point on a share nine times in ten, but another choice of orbitals often changes a share by 10 to 60% of itself, and typically moves a centre by 0.1 eV, or by 0.3 for an early metal's d and 0.7 for a metal's p."}, "notes": ["Our DFT code projects the states on free atoms' orbitals, made orthogonal by Löwdin's method, and our own script averages over energy, so counts and shares are approximate.", "A shell's centre is the mean energy of the middle 80% of its filled states, over all its element's atoms, and its marks are the means around their 10% and 90% points. Its count includes its share of the bonds, so a formally empty shell has one too.", "What a shell has below the lowest energy that is counted, as in the 2s bands of N, O and F, is left out, so its count can be short.", "Energies are from the valence-band top, and states are counted down to −12 eV, or −17 for Rb 4p. A shell may have gaps between its marks, so its centre is a mean and needn't be a level. Weight in a distant band can pull a mark far out, and the centre too.", "The shares of the highest filled and the lowest empty state are means over any states that are degenerate with them. Those within 0.3 eV can differ, since a flatter band nearby can outweigh that state.", "The rest of the states lies in shells that aren't named, such as most elements' outer s, or in no orbital, as between the atoms. Most metals' empty p shells aren't projected on, so their neighbours' counts and shares take in part of that weight.", "These states are calculated without spin–orbit coupling, which would split Rb 4p.", "The remaining notes are on the crystal's structure and ground state.", "In a chromate or an alkali metal's vanadate, the gap in r²SCAN can be too wide, as four were by 15 to 23% in our tests."], "values": {"filled_shells": {"Rb 4p": {"electrons_per_atom": 6.0, "centre_eV": -7.92, "lower_mark_eV": -8.0, "upper_mark_eV": -7.6}, "V 3d": {"electrons_per_atom": 2.9, "centre_eV": -3.14, "lower_mark_eV": -5.0, "upper_mark_eV": -1.4}, "H 1s": {"electrons_per_atom": 0.4, "centre_eV": -7.56, "lower_mark_eV": -9.0, "upper_mark_eV": -4.2}, "P 3p": {"electrons_per_atom": 1.1, "centre_eV": -4.85, "lower_mark_eV": -7.1, "upper_mark_eV": -1.9}, "O 2p": {"electrons_per_atom": 4.9, "centre_eV": -2.36, "lower_mark_eV": -5.9, "upper_mark_eV": -0.4}}, "shares_within_0.3_eV_of_the_valence_band_top_percent": {"O 2p": 97, "V 3d": 1, "the rest": 1}, "shares_within_0.3_eV_of_the_conduction_band_bottom_percent": {"V 3d": 80, "O 2p": 18, "the rest": 2}, "shares_of_the_highest_filled_state_percent": {"O 2p": 99, "the rest": 1}, "shares_of_the_lowest_empty_state_percent": {"V 3d": 82, "O 2p": 16, "the rest": 2}}, "structure": {"cell": {"a": 6.739, "b": 9.41, "c": 17.537}, "sites": [["Rb", "8c", 0.2332, 0.1885, 0.1039], ["V", "8c", 0.0195, 0.5441, 0.7575], ["H", "8c", 0.2237, 0.1056, 0.4509], ["P", "8c", 0.2039, 0.1069, 0.9023], ["O", "8c", 0.0263, 0.1233, 0.2697], ["O", "8c", 0.0331, 0.0528, 0.8512], ["O", "8c", 0.1022, 0.6167, 0.8549], ["O", "8c", 0.1521, 0.2434, 0.9415], ["O", "8c", 0.2229, 0.0981, 0.7253], ["O", "8c", 0.2361, -0.006, 0.9669]], "relaxed_in": "r²SCAN", "starting_structure": "a calculated one from the Materials Project"}, "ground_state": {"method": "r²SCAN", "program": "our DFT code", "energy_above_hull_meV_per_atom": 0, "magnetic_order": "none"}, "notes_on_the_results": {"notes": ["The highest energy at which Rb 4p holds most of the states is −7.78 eV, with no empty range between that and the next filled states."]}, "run_times": {"this_property": ["Our DFT code, r²SCAN single point with density of states (80 atoms, 36 k-points, 216-point k-mesh for the density of states): 7.4 min on 16 vCPUs (Intel Xeon)."]}}